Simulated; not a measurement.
{"formula": "Tl", "space_group": "P6_3/mmc", "property": "the elastic constants, and the bulk, shear and Young's moduli, in a hybrid", "method": {"name": "small strains in a hybrid, starting from the crystal as relaxed in r²SCAN0", "program": "dft", "run_in": "r²SCAN0", "in_general": "The crystal is strained slightly along each independent direction, in the hybrid that relaxed it and its own magnetic order. Each cell's atoms are relaxed on a coarse k-mesh, and r²SCAN's change of stress on a fine one corrects for that, except in a magnetic or correlated insulator, or where a strain nearly closes r²SCAN's gap. The moduli are Hill's means at 0 K. The DFT code relaxes the crystal and each strained cell's atoms, and gives the stresses. Our own scripts combine them and fit the constants.", "caveats": ["Those differ slightly, which adds to the error of any difference between the runs, and can by itself fail a check."]}, "caution": "Some of these results are doubtful; see the notes after them.", "structure": {"cell": {"a": 3.536, "c": 5.462}, "sites": [["Tl", "2c", "1/3", "2/3", 0.25]], "relaxed_in": "r²SCAN0", "starting_structure": "a measured one from the Crystallography Open Database"}, "values": {"bulk_modulus_in_GPa": 35, "shear_modulus_in_GPa": null, "Young's_modulus_in_GPa": null}, "notes_on_the_results": {"notes": ["There are no reliable elastic constants in r²SCAN0. The stiffness against some strain depends too strongly on the k-mesh. With 1,152 k-points on the coarse mesh in place of 847, the bulk and shear moduli are 34.7 and 8.5 GPa, and single strains' stiffnesses move by up to 56%.", "A linear fit to the stresses all the same gives, in GPa, C₁₁ = 48.4, C₁₂ = 27.4, C₁₃ = 24.3, C₃₃ = 68.5, C₄₄ = 11.8 (atoms relaxed under strains of about 2%, x along a and y in the plane of a and b). Hill's mean of those gives a bulk modulus of 35.0 GPa and a shear modulus of 12.5 GPa. These numbers may be far off, and don't count as results.", "Of them, the bulk modulus does hold on both meshes."], "on_the_method": {"caveats": ["There are no reliable elastic constants in r²SCAN0. The stiffness against some strain depends too strongly on the k-mesh. With 1,152 k-points on the coarse mesh in place of 847, the bulk and shear moduli are 34.7 and 8.5 GPa, and single strains' stiffnesses move by up to 56%."]}}, "run_times": {"this_calculation": ["r²SCAN relaxation in a fixed cell for the elastic constants, 5 runs (2 atoms, 7,935 k-points): from 3 s (1 step) to 55 s (4 steps) on 16 vCPUs (AMD EPYC), summing to 1.8 min.", "r²SCAN0 relaxation in a fixed cell for the elastic constants, 4 runs (2 atoms, 847 k-points): from 28 s (1 step) to 3.6 min (4 steps) on 16 vCPUs (AMD EPYC), summing to 7.8 min.", "r²SCAN single point for the elastic constants, 8 runs (2 atoms): from 6 s (847 k-points) to 13 s (1,152 k-points) on 4 vCPUs, summing to 72 s.", "r²SCAN single point for the elastic constants, 2 runs (2 atoms, 7,935 k-points): 11 to 12 s each on 4 vCPUs (AMD EPYC).", "r²SCAN single point for the elastic constants, 2 runs (2 atoms, 7,935 k-points): 7 s each on 16 vCPUs (AMD EPYC).", "r²SCAN0 single point for the elastic constants, 4 runs (2 atoms, 1,152 k-points): 19 s to 3.2 min each on 16 vCPUs, summing to 4.9 min.", "Together these used 4.0 vCPU-hours."]}}